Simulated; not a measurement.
{"step": "Al(CH3)I2* → AlI2* + CH3*", "face": "Al₃Ta(110)", "about": "Part of a network of reactions for the thermal atomic layer deposition of Al3Ta on itself. The slab was cut from the crystal at rev-vdW-DF2's lattice (a = 3.846, c = 8.550 Å), and is 8.1 Å thick, with its lowest 57% of atoms held and Al outermost. In rev-vdW-DF2 it had the lowest surface energy of 23 endings of 9 low-index faces that aren't polar, each in its smallest cell, at chemical potentials midway between those of the film's equilibria with its two neighbouring solids. In rev-vdW-DF2's tests of this slab with Cl, CO and an adatom, a finer k-mesh than the energies' moved an energy of adsorption by up to 0.01 eV (0.7%), a wider cell (where the site was the same) by 0.01 eV (0.6%), and more held layers by 0.04 eV (2.3%), where the percentages are of those energies' mean size.", "method": "Plane-wave PAW DFT in our DFT code. rev-vdW-DF2 made the structures and vibrations, from starts that learned potentials proposed, and r²SCAN+rVV10, optB88-vdW and RPBE are single points on those structures. optB88-vdW is close kin to rev-vdW-DF2, so their agreement shows little, and RPBE has no dispersion, so it binds large fragments too weakly. A star marks what is adsorbed. Each fragment is alone in its cell on a clean face, where a film that grows is crowded and rough. Energies are electronic, with no zero-point energy unless they say so. The slab is Al66Ta18, with its lowest 48 atoms held, in a cell of 1.40 nm² by 25 Å, with a dipole correction. Its k-mesh is 2×2 shifted for structures and 3×3 for energies, which are extrapolated from a Gaussian smearing of 0.2 eV. Each energy had a search for lower electronic states. rev-vdW-DF2's also tested for a magnet, and the other methods have spin only where it found one. Wavenumbers are with the slab held still, so by the reduced mass the stretch of a bond to one of its atoms is too low, by up to about half where that atom is much the lighter. Reactants and products are each at their lowest found, and apart, from runs that aren't among those timed here. Free molecules and solids were relaxed in rev-vdW-DF2 too, in cells and meshes of their own, and each method has one cutoff for them and the slab. Atoms count as bonded within 1.22 times the sum of their covalent radii plus 0.1 Å, and hollows of different stacking aren't told apart.", "search": "The learned potential PET-MAD began 18 scans and 40 guesses with the bonds half made, and refined the lowest, which it also tried at 24 other places. Another learned potential climbed from 32 copies of the lowest tops. DFT tried 2 of the lowest paths, and a lower one may exist. Moves between sites and conformers are taken to be faster than the step. One calculator jumped between all these structures, which is the likely cause of any warning on its trajectory's energy.", "known_errors": ["Against 15 barriers of small molecules on Ru, Rh, Ir and NiAl, derived from measurements (three are those of functionals that match molecular beams, one of them RPBE), the mean absolute error was 0.41 eV (46% of the mean size) in rev-vdW-DF2, 0.50 (55%) in r²SCAN+rVV10, 0.35 (39%) in optB88-vdW and 0.16 (18%) in RPBE. On average rev-vdW-DF2 put the 7 from the gas 0.56 eV (77%) too low, the 5 splittings on the surface 0.29 eV (31%) too low and the 3 recombinations 0.28 eV (22%) too high. In rev-vdW-DF2, 29 differences between them of over 0.2 eV (0.87 on average) were 58% off, and 86% had the right sign. So rev-vdW-DF2 missed our pass mark (0.2 eV and 25%, with differences under 50% off and 85% right in sign). RPBE met it. Trends between faces are barely tested. No measured case had a halogen, a precursor or a large ligand, or was on Mo or a silicide.", "In all 26 whole reactions that were checked against tabulated enthalpies (of metal halides, carbonyls and RuO₄), all four methods put the way from the gaseous precursor to the film too far uphill, by a mean 1.6 to 1.9 eV a molecule (47% to 57% of the mean size). Their spread doesn't show this error, and how it's shared among the steps is unknown.", "A random 162 steps were searched again on PET-MAD alone, about three times as hard and from another seed. In rev-vdW-DF2 its top was over 0.1 eV lower (about 14% of a typical barrier) in 24, and that much higher in 11. Only 10 of the lower ones were converged saddles that lead to the products, and those were at most 0.5 eV lower.", "As a test of the program alone, VASP made r²SCAN+rVV10 single points on the same structures for 1099 steps of smaller fragments without spin. Its barriers differed from our DFT code's by a mean 0.004 eV (0.6% of their mean size), and by at most 0.03."], "outcome": "The top is a saddle that was converged on DFT's forces, with a negative curvature along its mode. DFT relaxations from its two sides gave the structures before and after it. Those could stop at 0.05 eV/Å, so either may be a shelf and no true minimum.", "top_above_the_reactants_eV": {"optB88-vdW": 0.71, "RPBE": 0.68}, "top_above_the_free_molecule_eV": {"r²SCAN+rVV10": -1.64, "optB88-vdW": -1.46, "RPBE": -0.52, "signs": "agree"}, "reaction_energy_eV": {"rev-vdW-DF2": 0.48, "r²SCAN+rVV10": 0.56, "optB88-vdW": 0.47, "RPBE": 0.35, "range": "0.21 eV, 45% of their mean size (0.09 eV without RPBE)", "signs": "agree"}, "rates": {"about": "By transition-state theory, at kT/h over the highest in free energy of the top and the two sides, with no tunnelling, diffusion or count of equivalent paths. Where two fragments meet, a constant is per site, and is to be multiplied by both coverages. The adsorbate's atoms vibrate harmonically on a rigid slab, with imaginary modes and those under 50 cm⁻¹ raised to that, which understates the entropy of what is loosely bound.", "°C": [200, 300, 400], "forward": {"rev-vdW-DF2_zero_point_change_to_the_top_eV": -0.04, "rev-vdW-DF2_prefactor_over_the_top_at_300_°C_per_s": "2.4e+12", "log10_rate_constant_per_s": {"rev-vdW-DF2": [5.6, 6.8, 7.6], "r²SCAN+rVV10": [5.6, 6.8, 7.7], "optB88-vdW": [5.2, 6.5, 7.4], "RPBE": [5.5, 6.7, 7.6], "range": [0.4, 0.3, 0.3], "range_without_RPBE": [0.4, 0.3, 0.3]}}, "backward": {"rev-vdW-DF2_zero_point_change_to_the_top_eV": -0.02, "rev-vdW-DF2_prefactor_over_the_top_at_300_°C_per_s": "4.6e+11", "log10_rate_constant_per_s": {"rev-vdW-DF2": [9.8, 10.1, 10.4], "r²SCAN+rVV10": [10.7, 10.9, 11.0], "optB88-vdW": [9.4, 9.8, 10.1], "RPBE": [8.4, 8.9, 9.4], "range": [2.3, 2.0, 1.6], "range_without_RPBE": [1.3, 1.1, 0.9]}}, "from_the_gas": {"about": "Of an ideal gas that is trapped at every collision, and then either leaves or takes this step, on 15 sites a nm².", "collisions_per_site_and_s_at_10_Pa": [4700.0, 4300.0, 3900.0], "log10_chance_per_collision": {"rev-vdW-DF2": [0.0, 0.0, 0.0], "r²SCAN+rVV10": [0.0, 0.0, 0.0], "optB88-vdW": [0.0, 0.0, 0.0], "RPBE": [-0.5, -1.1, -1.6], "range": [0.5, 1.1, 1.6], "range_without_RPBE": [0.0, 0.0, 0.0]}}}, "in_rev-vdW-DF2": {"apart": {"Al(CH3)I2*": "Al to 4 Al and 1 Ta; I to 1 Al (×2)", "AlI2*": "Al to 4 Al and 1 Ta; I to 1 Al (×2)", "CH3*": "C to 1 Al"}, "along_the_path": {"before": {"eV_against_the_top_on_the_structures_mesh": -0.65, "parting_Al1–C2_Å": 1.99, "bonded": "Al to 4 Al and 1 Ta; I to 1 Al (×2)"}, "top": {"eV_against_the_top_on_the_structures_mesh": 0.0, "parting_Al1–C2_Å": 3.63, "bonded": "Al to 4 Al and 1 Ta; C to 2 Al; I to 1 Al (×2)"}, "after": {"eV_against_the_top_on_the_structures_mesh": -0.23, "parting_Al1–C2_Å": 4.73, "bonded": "Al to 4 Al and 1 Ta; C to 1 Al; I to 1 Al (×2)"}}, "at_the_top": {"bonds_to_the_slab_Å": {"Al1–Ta(s)": [2.61], "Al1–Al(s)": [2.81, 2.94, 2.95, 3.11], "C2–Al(s)": [2.18, 2.26], "I6–Al(s)": [2.99], "I7–Al(s)": [3.02]}, "own_bonds_Å": {"C2–H3": 1.1, "C2–H4": 1.11, "C2–H5": 1.11, "Al1–I6": 2.65, "Al1–I7": 2.63}, "bader_charge_e": -1.29, "bader_charges_e": {"Al1": 0.96, "C2": -0.88, "H3": 0.03, "H4": 0.01, "H5": 0.02, "I6": -0.7, "I7": -0.71}, "work_function_eV": {"clean": 4.01, "with_it": 4.08}, "d_band_centre_of_the_bonded_atoms_when_clean_eV": 0.47, "largest_move_of_a_slab_atom_Å": 0.1, "wavenumbers_cm-1": "23 26 33 61 65 71 100 126 135 212 286 335 349 424 615 1181 1359 1373 2838 2888 3006", "structure_Å": "Al1 0.00 0.00 1.39; C2 -2.96 -2.05 1.86; H3 -3.03 -1.05 2.30; H4 -2.04 -2.53 2.25; H5 -3.73 -2.70 2.32; I6 -1.31 1.66 2.99; I7 1.23 -1.67 3.00; Ta(s) -0.19 -0.12 -1.21; Al(s) 1.22 -2.31 0.05; Al(s) -1.59 2.09 0.05; Al(s) -1.63 -2.28 0.05; Al(s) 1.23 2.09 -0.02; Al(s) -4.22 -2.24 0.09"}}, "notes": ["No barrier was sought between the gas and its adsorbed state."], "doubts": ["Some of these results are doubtful; see the notes after them."], "notes_on_the_results": {"doubts": ["On a rigid slab the saddle has no imaginary mode, so its lowest one is left out of the rates."]}, "run_times": ["a search for a fragment's poses with the learned potential PET-MAD (91 atoms): 648 s on 16 vCPUs (Intel Xeon).", "a search for a step's saddles with the learned potential PET-MAD (91 atoms): 855 s on 16 vCPUs (Intel Xeon).", "rev-vdW-DF2 search for a saddle and its ends in our DFT code, with the learned potential PET-MAD choosing the steps, 2 runs (91 atoms): 2,066 to 2,388 s each on 16 vCPUs (Intel Xeon).", "rev-vdW-DF2 relaxation of a slab in our DFT code (84 atoms): 35 s on 16 vCPUs (AMD EPYC).", "rev-vdW-DF2 single point on a slab in our DFT code, with a search for lower electronic states, 3 runs (84 to 91 atoms): 18 to 265 s each on 16 vCPUs (AMD EPYC).", "r²SCAN+rVV10 single point on a slab in our DFT code, with a search for lower electronic states, 2 runs (84 to 91 atoms): 126 to 152 s each on 16 vCPUs (AMD EPYC).", "optB88-vdW single point on a slab in our DFT code, with a search for lower electronic states, 2 runs (84 to 91 atoms): 29 to 72 s each on 16 vCPUs (AMD EPYC).", "RPBE single point on a slab in our DFT code, with a search for lower electronic states, 2 runs (84 to 91 atoms): 28 to 46 s each on 16 vCPUs (AMD EPYC).", "searches for saddles and their ends with a learned potential, and not DFT (91 atoms): 10 s on one shared H100.", "rev-vdW-DF2 force constants of an adsorbate by finite differences in our DFT code, 2 runs (91 atoms): 244 to 399 s each on 16 vCPUs (AMD EPYC)."]}